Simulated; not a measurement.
{"series": "A dangling bond takes a halogen from a molecule (the etchant: CH₃Cl; the atom's end groups: none; the atom's bonds to the solid: 3)", "what_changes": "the surface and its site", "about": "These values are gathered from the members' own records, and the series may have further members that aren't given here. A pair of members is compared in the methods that have both. The methods disagree on it if two put it in opposite orders, each by more than any stated margin, and it's otherwise too close to tell if one is within that margin. Signs are counted likewise. A percentage is null where the mean size is within the margin. Agreement between methods doesn't show that they're right.", "quantities": [{"quantity": "the barrier from the lowest earlier minimum on the surface to the saddle, in eV", "methods_and_checks": ["Plane-wave PAW DFT on slabs in VASP 6.6.1, with no zero-point terms. A learned potential proposed the structures, r²SCAN+rVV10 converged them, and any other method is a single point on those. For five abstractions of H from silanes and germane by H or Br atoms in the gas, whose measured activation energies are 0.03 to 0.22 eV, r²SCAN+rVV10 and HSE06-D3(BJ) gave no barrier, and CCSD(T) on r²SCAN+rVV10's paths was 67% too low, so all missed our mark. These checks, and any counts of repeated searches, are from calculations in our DFT code, another code. The quickest 26 of 28 steps that were searched afresh in both codes had the same sort of outcome, though in one a search found only a part of the path. Their r²SCAN+rVV10 barriers and other energies differed by a mean 0.018 eV (under 2%), and by at most 0.05 eV but for two reaction energies (0.13 and 0.28 eV), whose searches probably found different products. The other 2 weren't compared. RPBE has no dispersion term, so can put a state that dispersion binds, as it does a large adsorbed molecule, far too high. The methods' agreement is therefore also counted without it. A value “on a cluster” is a hybrid's on the slab, corrected to the named method on a cluster that is cut from it, and so isn't independent of that hybrid's."], "members": [{"member": "4H-SiC(0001), with one H on each top Si atom; site 1; (*C)₃Si", "note": "Its own record lists a doubt.", "r²SCAN+rVV10": 0.08, "CCSD(T) on a cluster": 0.25, "HSE06-D3(BJ)": 0.14, "rev-vdW-DF2": 0.06, "RPBE": 0.23, "ωB97M-V on a cluster": 0.23}, {"member": "Ge(100)-(2×1), with one H on each dimer atom; site 1; (*Ge)₂(*GeH)Ge", "note": "Its own record lists a doubt.", "r²SCAN+rVV10": 0.46, "CCSD(T) on a cluster": 0.78, "HSE06-D3(BJ)": 0.63, "rev-vdW-DF2": 0.46, "RPBE": 0.34, "ωB97M-V on a cluster": 0.86}, {"member": "Ge(110), with one H on each top Ge atom; site 1; (*Ge)(*GeH)₂Ge", "note": "Its own record lists a doubt.", "r²SCAN+rVV10": 0.39, "CCSD(T) on a cluster": 0.7, "HSE06-D3(BJ)": 0.56, "rev-vdW-DF2": 0.42, "RPBE": 0.58, "ωB97M-V on a cluster": 0.76}, {"member": "Ge(111), with one H on each top Ge atom; site 1; (*Ge)₃Ge", "note": "Its own record lists a doubt.", "r²SCAN+rVV10": 0.42, "CCSD(T) on a cluster": 0.73, "HSE06-D3(BJ)": 0.61, "rev-vdW-DF2": 0.43, "RPBE": 0.37, "ωB97M-V on a cluster": 0.81}, {"member": "Si(100)-(2×1), with one F on each dimer atom; site 1; (*Si)₂(*SiF)Si", "note": "Its own record lists a doubt.", "r²SCAN+rVV10": 0.31, "CCSD(T) on a cluster": 0.57, "HSE06-D3(BJ)": 0.45, "rev-vdW-DF2": 0.25, "RPBE": 0.06, "ωB97M-V on a cluster": 0.59}, {"member": "Si(100)-(2×1), with one H on each dimer atom; site 1; (*Si)₂(*SiH)Si", "note": "Its own record lists a doubt.", "r²SCAN+rVV10": 0.29, "CCSD(T) on a cluster": 0.58, "HSE06-D3(BJ)": 0.47, "rev-vdW-DF2": 0.25, "RPBE": 0.19, "ωB97M-V on a cluster": 0.61}, {"member": "Si(110), with one H on each top Si atom; site 1; (*Si)(*SiH)₂Si", "note": "Its own record lists a doubt.", "r²SCAN+rVV10": 0.24, "CCSD(T) on a cluster": 0.54, "HSE06-D3(BJ)": 0.42, "rev-vdW-DF2": 0.21, "RPBE": 0.41, "ωB97M-V on a cluster": 0.56}, {"member": "Si(111), with one H on each top Si atom; site 1; (*Si)₃Si", "note": "Its own record lists a doubt.", "r²SCAN+rVV10": 0.25, "CCSD(T) on a cluster": 0.55, "HSE06-D3(BJ)": 0.44, "rev-vdW-DF2": 0.22, "RPBE": 0.22, "ωB97M-V on a cluster": 0.58}, {"member": "Si₀.₅Ge₀.₅(100)-(2×1), with one H on each dimer atom; site 1; (*Ge)₂(*SiH)Ge", "note": "Its own record lists a doubt.", "r²SCAN+rVV10": 0.46, "CCSD(T) on a cluster": 0.79, "HSE06-D3(BJ)": 0.64, "rev-vdW-DF2": 0.45, "RPBE": 0.32, "ωB97M-V on a cluster": 0.86}], "agreement": {"margin": 0.03, "all methods but CCSD(T) on a cluster and RPBE and ωB97M-V on a cluster": {"on_each_member's_sign": {"agree": 9, "disagree": 0}, "on_each_pair's_order": {"agree": 26, "disagree": 0, "too_close_to_tell": 10}}, "all methods": {"on_each_member's_sign": {"agree": 9, "disagree": 0}, "on_each_pair's_order": {"agree": 18, "disagree": 12, "too_close_to_tell": 6}}, "HSE06-D3(BJ) against r²SCAN+rVV10": {"on_each_member's_sign": {"agree": 9, "disagree": 0}, "on_each_pair's_order": {"agree": 27, "disagree": 0, "too_close_to_tell": 9}, "mean_difference": 0.162, "mean_absolute_difference_as_percent_of_the_mean_size": 50.3, "mean_absolute_difference_in_changes_between_members_as_percent_of_their_mean_size": 26.7}, "rev-vdW-DF2 against r²SCAN+rVV10": {"on_each_member's_sign": {"agree": 9, "disagree": 0}, "on_each_pair's_order": {"agree": 27, "disagree": 0, "too_close_to_tell": 9}, "mean_difference": -0.0167, "mean_absolute_difference_as_percent_of_the_mean_size": 7.9, "mean_absolute_difference_in_changes_between_members_as_percent_of_their_mean_size": 22.5}, "CCSD(T) on a cluster against r²SCAN+rVV10": {"on_each_member's_sign": {"agree": 9, "disagree": 0}, "on_each_pair's_order": {"agree": 29, "disagree": 0, "too_close_to_tell": 7}, "mean_difference": 0.288, "mean_absolute_difference_as_percent_of_the_mean_size": 89.3, "mean_absolute_difference_in_changes_between_members_as_percent_of_their_mean_size": 33.2}, "RPBE against r²SCAN+rVV10": {"on_each_member's_sign": {"agree": 9, "disagree": 0}, "on_each_pair's_order": {"agree": 18, "disagree": 11, "too_close_to_tell": 7}, "mean_difference": -0.02, "mean_absolute_difference_as_percent_of_the_mean_size": 41.4, "mean_absolute_difference_in_changes_between_members_as_percent_of_their_mean_size": 126.0}, "ωB97M-V on a cluster against r²SCAN+rVV10": {"on_each_member's_sign": {"agree": 9, "disagree": 0}, "on_each_pair's_order": {"agree": 29, "disagree": 0, "too_close_to_tell": 7}, "mean_difference": 0.329, "mean_absolute_difference_as_percent_of_the_mean_size": 102.1, "mean_absolute_difference_in_changes_between_members_as_percent_of_their_mean_size": 59.2}}}, {"quantity": "the largest rise on the whole way from the reactants to the products, any desorption included, in eV", "methods_and_checks": ["Plane-wave PAW DFT on slabs in VASP 6.6.1, with no zero-point terms. A learned potential proposed the structures, r²SCAN+rVV10 converged them, and any other method is a single point on those. For five abstractions of H from silanes and germane by H or Br atoms in the gas, whose measured activation energies are 0.03 to 0.22 eV, r²SCAN+rVV10 and HSE06-D3(BJ) gave no barrier, and CCSD(T) on r²SCAN+rVV10's paths was 67% too low, so all missed our mark. These checks, and any counts of repeated searches, are from calculations in our DFT code, another code. The quickest 26 of 28 steps that were searched afresh in both codes had the same sort of outcome, though in one a search found only a part of the path. Their r²SCAN+rVV10 barriers and other energies differed by a mean 0.018 eV (under 2%), and by at most 0.05 eV but for two reaction energies (0.13 and 0.28 eV), whose searches probably found different products. The other 2 weren't compared. RPBE has no dispersion term, so can put a state that dispersion binds, as it does a large adsorbed molecule, far too high. The methods' agreement is therefore also counted without it. A value “on a cluster” is a hybrid's on the slab, corrected to the named method on a cluster that is cut from it, and so isn't independent of that hybrid's."], "members": [{"member": "4H-SiC(0001), with one H on each top Si atom; site 1; (*C)₃Si", "note": "Its own record lists a doubt.", "r²SCAN+rVV10": 0.09, "CCSD(T) on a cluster": 0.25, "HSE06-D3(BJ)": 0.14, "rev-vdW-DF2": 0.1, "RPBE": 0.31, "ωB97M-V on a cluster": 0.23}, {"member": "Ge(100)-(2×1), with one H on each dimer atom; site 1; (*Ge)₂(*GeH)Ge", "note": "Its own record lists a doubt.", "r²SCAN+rVV10": 0.46, "CCSD(T) on a cluster": 0.78, "HSE06-D3(BJ)": 0.63, "rev-vdW-DF2": 0.46, "RPBE": 0.53, "ωB97M-V on a cluster": 0.86}, {"member": "Ge(110), with one H on each top Ge atom; site 1; (*Ge)(*GeH)₂Ge", "note": "Its own record lists a doubt.", "r²SCAN+rVV10": 0.39, "CCSD(T) on a cluster": 0.7, "HSE06-D3(BJ)": 0.56, "rev-vdW-DF2": 0.42, "RPBE": 0.67, "ωB97M-V on a cluster": 0.76}, {"member": "Ge(111), with one H on each top Ge atom; site 1; (*Ge)₃Ge", "note": "Its own record lists a doubt.", "r²SCAN+rVV10": 0.42, "CCSD(T) on a cluster": 0.73, "HSE06-D3(BJ)": 0.61, "rev-vdW-DF2": 0.43, "RPBE": 0.5, "ωB97M-V on a cluster": 0.81}, {"member": "Si(100)-(2×1), with one F on each dimer atom; site 1; (*Si)₂(*SiF)Si", "note": "Its own record lists a doubt.", "r²SCAN+rVV10": 0.31, "CCSD(T) on a cluster": 0.57, "HSE06-D3(BJ)": 0.45, "rev-vdW-DF2": 0.25, "RPBE": 0.29, "ωB97M-V on a cluster": 0.59}, {"member": "Si(100)-(2×1), with one H on each dimer atom; site 1; (*Si)₂(*SiH)Si", "note": "Its own record lists a doubt.", "r²SCAN+rVV10": 0.29, "CCSD(T) on a cluster": 0.58, "HSE06-D3(BJ)": 0.47, "rev-vdW-DF2": 0.25, "RPBE": 0.35, "ωB97M-V on a cluster": 0.61}, {"member": "Si(110), with one H on each top Si atom; site 1; (*Si)(*SiH)₂Si", "note": "Its own record lists a doubt.", "r²SCAN+rVV10": 0.24, "CCSD(T) on a cluster": 0.54, "HSE06-D3(BJ)": 0.42, "rev-vdW-DF2": 0.21, "RPBE": 0.51, "ωB97M-V on a cluster": 0.56}, {"member": "Si(111), with one H on each top Si atom; site 1; (*Si)₃Si", "note": "Its own record lists a doubt.", "r²SCAN+rVV10": 0.25, "CCSD(T) on a cluster": 0.55, "HSE06-D3(BJ)": 0.44, "rev-vdW-DF2": 0.22, "RPBE": 0.36, "ωB97M-V on a cluster": 0.58}, {"member": "Si₀.₅Ge₀.₅(100)-(2×1), with one H on each dimer atom; site 1; (*Ge)₂(*SiH)Ge", "note": "Its own record lists a doubt.", "r²SCAN+rVV10": 0.46, "CCSD(T) on a cluster": 0.79, "HSE06-D3(BJ)": 0.64, "rev-vdW-DF2": 0.45, "RPBE": 0.51, "ωB97M-V on a cluster": 0.86}], "agreement": {"margin": 0.03, "all methods but CCSD(T) on a cluster and RPBE and ωB97M-V on a cluster": {"on_each_member's_sign": {"agree": 9, "disagree": 0}, "on_each_pair's_order": {"agree": 26, "disagree": 0, "too_close_to_tell": 10}}, "all methods": {"on_each_member's_sign": {"agree": 9, "disagree": 0}, "on_each_pair's_order": {"agree": 20, "disagree": 6, "too_close_to_tell": 10}}, "HSE06-D3(BJ) against r²SCAN+rVV10": {"on_each_member's_sign": {"agree": 9, "disagree": 0}, "on_each_pair's_order": {"agree": 27, "disagree": 0, "too_close_to_tell": 9}, "mean_difference": 0.161, "mean_absolute_difference_as_percent_of_the_mean_size": 49.8, "mean_absolute_difference_in_changes_between_members_as_percent_of_their_mean_size": 28.7}, "rev-vdW-DF2 against r²SCAN+rVV10": {"on_each_member's_sign": {"agree": 9, "disagree": 0}, "on_each_pair's_order": {"agree": 27, "disagree": 0, "too_close_to_tell": 9}, "mean_difference": -0.0133, "mean_absolute_difference_as_percent_of_the_mean_size": 7.6, "mean_absolute_difference_in_changes_between_members_as_percent_of_their_mean_size": 24.0}, "CCSD(T) on a cluster against r²SCAN+rVV10": {"on_each_member's_sign": {"agree": 9, "disagree": 0}, "on_each_pair's_order": {"agree": 29, "disagree": 0, "too_close_to_tell": 7}, "mean_difference": 0.287, "mean_absolute_difference_as_percent_of_the_mean_size": 88.7, "mean_absolute_difference_in_changes_between_members_as_percent_of_their_mean_size": 35.3}, "RPBE against r²SCAN+rVV10": {"on_each_member's_sign": {"agree": 9, "disagree": 0}, "on_each_pair's_order": {"agree": 20, "disagree": 5, "too_close_to_tell": 11}, "mean_difference": 0.124, "mean_absolute_difference_as_percent_of_the_mean_size": 39.9, "mean_absolute_difference_in_changes_between_members_as_percent_of_their_mean_size": 86.0}, "ωB97M-V on a cluster against r²SCAN+rVV10": {"on_each_member's_sign": {"agree": 9, "disagree": 0}, "on_each_pair's_order": {"agree": 29, "disagree": 0, "too_close_to_tell": 7}, "mean_difference": 0.328, "mean_absolute_difference_as_percent_of_the_mean_size": 101.4, "mean_absolute_difference_in_changes_between_members_as_percent_of_their_mean_size": 61.6}}}, {"quantity": "the saddle's energy from the gas, in eV", "methods_and_checks": ["Plane-wave PAW DFT on slabs in VASP 6.6.1, with no zero-point terms. A learned potential proposed the structures, r²SCAN+rVV10 converged them, and any other method is a single point on those. For five abstractions of H from silanes and germane by H or Br atoms in the gas, whose measured activation energies are 0.03 to 0.22 eV, r²SCAN+rVV10 and HSE06-D3(BJ) gave no barrier, and CCSD(T) on r²SCAN+rVV10's paths was 67% too low, so all missed our mark. These checks, and any counts of repeated searches, are from calculations in our DFT code, another code. The quickest 26 of 28 steps that were searched afresh in both codes had the same sort of outcome, though in one a search found only a part of the path. Their r²SCAN+rVV10 barriers and other energies differed by a mean 0.018 eV (under 2%), and by at most 0.05 eV but for two reaction energies (0.13 and 0.28 eV), whose searches probably found different products. The other 2 weren't compared. RPBE has no dispersion term, so can put a state that dispersion binds, as it does a large adsorbed molecule, far too high. The methods' agreement is therefore also counted without it. A value “on a cluster” is a hybrid's on the slab, corrected to the named method on a cluster that is cut from it, and so isn't independent of that hybrid's."], "members": [{"member": "4H-SiC(0001), with one H on each top Si atom; site 1; (*C)₃Si", "note": "Its own record lists a doubt.", "r²SCAN+rVV10": -0.11, "CCSD(T) on a cluster": 0.05, "HSE06-D3(BJ)": -0.1, "rev-vdW-DF2": -0.15, "RPBE": 0.31, "ωB97M-V on a cluster": 0.02}, {"member": "Ge(100)-(2×1), with one H on each dimer atom; site 1; (*Ge)₂(*GeH)Ge", "note": "Its own record lists a doubt.", "r²SCAN+rVV10": 0.21, "CCSD(T) on a cluster": 0.51, "HSE06-D3(BJ)": 0.34, "rev-vdW-DF2": 0.22, "RPBE": 0.53, "ωB97M-V on a cluster": 0.58}, {"member": "Ge(110), with one H on each top Ge atom; site 1; (*Ge)(*GeH)₂Ge", "note": "Its own record lists a doubt.", "r²SCAN+rVV10": 0.18, "CCSD(T) on a cluster": 0.46, "HSE06-D3(BJ)": 0.3, "rev-vdW-DF2": 0.19, "RPBE": 0.67, "ωB97M-V on a cluster": 0.53}, {"member": "Ge(111), with one H on each top Ge atom; site 1; (*Ge)₃Ge", "note": "Its own record lists a doubt.", "r²SCAN+rVV10": 0.18, "CCSD(T) on a cluster": 0.48, "HSE06-D3(BJ)": 0.32, "rev-vdW-DF2": 0.18, "RPBE": 0.5, "ωB97M-V on a cluster": 0.55}, {"member": "Si(100)-(2×1), with one F on each dimer atom; site 1; (*Si)₂(*SiF)Si", "note": "Its own record lists a doubt.", "r²SCAN+rVV10": -0.08, "CCSD(T) on a cluster": 0.23, "HSE06-D3(BJ)": 0.07, "rev-vdW-DF2": -0.12, "RPBE": 0.29, "ωB97M-V on a cluster": 0.23}, {"member": "Si(100)-(2×1), with one H on each dimer atom; site 1; (*Si)₂(*SiH)Si", "note": "Its own record lists a doubt.", "r²SCAN+rVV10": 0.05, "CCSD(T) on a cluster": 0.32, "HSE06-D3(BJ)": 0.19, "rev-vdW-DF2": 0.0, "RPBE": 0.35, "ωB97M-V on a cluster": 0.35}, {"member": "Si(110), with one H on each top Si atom; site 1; (*Si)(*SiH)₂Si", "note": "Its own record lists a doubt.", "r²SCAN+rVV10": 0.05, "CCSD(T) on a cluster": 0.32, "HSE06-D3(BJ)": 0.18, "rev-vdW-DF2": 0.0, "RPBE": 0.51, "ωB97M-V on a cluster": 0.34}, {"member": "Si(111), with one H on each top Si atom; site 1; (*Si)₃Si", "note": "Its own record lists a doubt.", "r²SCAN+rVV10": 0.04, "CCSD(T) on a cluster": 0.33, "HSE06-D3(BJ)": 0.19, "rev-vdW-DF2": -0.01, "RPBE": 0.36, "ωB97M-V on a cluster": 0.34}, {"member": "Si₀.₅Ge₀.₅(100)-(2×1), with one H on each dimer atom; site 1; (*Ge)₂(*SiH)Ge", "note": "Its own record lists a doubt.", "r²SCAN+rVV10": 0.21, "CCSD(T) on a cluster": 0.52, "HSE06-D3(BJ)": 0.35, "rev-vdW-DF2": 0.2, "RPBE": 0.51, "ωB97M-V on a cluster": 0.58}], "agreement": {"margin": 0.03, "all methods but CCSD(T) on a cluster and RPBE and ωB97M-V on a cluster": {"on_each_member's_sign": {"agree": 5, "disagree": 1, "too_close_to_tell": 3}, "on_each_pair's_order": {"agree": 26, "disagree": 0, "too_close_to_tell": 10}}, "all methods": {"on_each_member's_sign": {"agree": 4, "disagree": 2, "too_close_to_tell": 3}, "on_each_pair's_order": {"agree": 23, "disagree": 2, "too_close_to_tell": 11}}, "HSE06-D3(BJ) against r²SCAN+rVV10": {"on_each_member's_sign": {"agree": 8, "disagree": 1}, "on_each_pair's_order": {"agree": 26, "disagree": 0, "too_close_to_tell": 10}, "mean_difference": 0.123, "mean_absolute_difference_as_percent_of_the_mean_size": 100.0, "mean_absolute_difference_in_changes_between_members_as_percent_of_their_mean_size": 26.6}, "rev-vdW-DF2 against r²SCAN+rVV10": {"on_each_member's_sign": {"agree": 6, "disagree": 0, "too_close_to_tell": 3}, "on_each_pair's_order": {"agree": 26, "disagree": 0, "too_close_to_tell": 10}, "mean_difference": -0.0244, "mean_absolute_difference_as_percent_of_the_mean_size": 23.4, "mean_absolute_difference_in_changes_between_members_as_percent_of_their_mean_size": 21.5}, "CCSD(T) on a cluster against r²SCAN+rVV10": {"on_each_member's_sign": {"agree": 7, "disagree": 2}, "on_each_pair's_order": {"agree": 26, "disagree": 0, "too_close_to_tell": 10}, "mean_difference": 0.277, "mean_absolute_difference_as_percent_of_the_mean_size": 224.3, "mean_absolute_difference_in_changes_between_members_as_percent_of_their_mean_size": 31.3}, "RPBE against r²SCAN+rVV10": {"on_each_member's_sign": {"agree": 7, "disagree": 2}, "on_each_pair's_order": {"agree": 23, "disagree": 0, "too_close_to_tell": 13}, "mean_difference": 0.367, "mean_absolute_difference_as_percent_of_the_mean_size": 297.3, "mean_absolute_difference_in_changes_between_members_as_percent_of_their_mean_size": 58.2}, "ωB97M-V on a cluster against r²SCAN+rVV10": {"on_each_member's_sign": {"agree": 7, "disagree": 1, "too_close_to_tell": 1}, "on_each_pair's_order": {"agree": 26, "disagree": 0, "too_close_to_tell": 10}, "mean_difference": 0.31, "mean_absolute_difference_as_percent_of_the_mean_size": 251.4, "mean_absolute_difference_in_changes_between_members_as_percent_of_their_mean_size": 54.3}}}, {"quantity": "the adsorption energy, in eV", "methods_and_checks": ["Plane-wave PAW DFT on slabs in VASP 6.6.1, with no zero-point terms. A learned potential proposed the structures, r²SCAN+rVV10 converged them, and any other method is a single point on those. For five abstractions of H from silanes and germane by H or Br atoms in the gas, whose measured activation energies are 0.03 to 0.22 eV, r²SCAN+rVV10 and HSE06-D3(BJ) gave no barrier, and CCSD(T) on r²SCAN+rVV10's paths was 67% too low, so all missed our mark. These checks, and any counts of repeated searches, are from calculations in our DFT code, another code. The quickest 26 of 28 steps that were searched afresh in both codes had the same sort of outcome, though in one a search found only a part of the path. Their r²SCAN+rVV10 barriers and other energies differed by a mean 0.018 eV (under 2%), and by at most 0.05 eV but for two reaction energies (0.13 and 0.28 eV), whose searches probably found different products. The other 2 weren't compared. RPBE has no dispersion term, so can put a state that dispersion binds, as it does a large adsorbed molecule, far too high. The methods' agreement is therefore also counted without it. A value “on a cluster” is a hybrid's on the slab, corrected to the named method on a cluster that is cut from it, and so isn't independent of that hybrid's."], "members": [{"member": "4H-SiC(0001), with one H on each top Si atom; site 1; (*C)₃Si", "note": "Its own record lists a doubt.", "r²SCAN+rVV10": -0.19, "CCSD(T) on a cluster": -0.21, "HSE06-D3(BJ)": -0.24, "rev-vdW-DF2": -0.21, "RPBE": 0.08, "ωB97M-V on a cluster": -0.21}, {"member": "Ge(100)-(2×1), with one H on each dimer atom; site 1; (*Ge)₂(*GeH)Ge", "note": "Its own record lists a doubt.", "r²SCAN+rVV10": -0.24, "CCSD(T) on a cluster": -0.27, "HSE06-D3(BJ)": -0.29, "rev-vdW-DF2": -0.24, "RPBE": 0.19, "ωB97M-V on a cluster": -0.28}, {"member": "Ge(110), with one H on each top Ge atom; site 1; (*Ge)(*GeH)₂Ge", "note": "Its own record lists a doubt.", "r²SCAN+rVV10": -0.22, "CCSD(T) on a cluster": -0.23, "HSE06-D3(BJ)": -0.26, "rev-vdW-DF2": -0.23, "RPBE": 0.09, "ωB97M-V on a cluster": -0.23}, {"member": "Ge(111), with one H on each top Ge atom; site 1; (*Ge)₃Ge", "note": "Its own record lists a doubt.", "r²SCAN+rVV10": -0.24, "CCSD(T) on a cluster": -0.25, "HSE06-D3(BJ)": -0.29, "rev-vdW-DF2": -0.25, "RPBE": 0.13, "ωB97M-V on a cluster": -0.26}, {"member": "Si(100)-(2×1), with one F on each dimer atom; site 1; (*Si)₂(*SiF)Si", "note": "Its own record lists a doubt.", "r²SCAN+rVV10": -0.39, "CCSD(T) on a cluster": -0.34, "HSE06-D3(BJ)": -0.37, "rev-vdW-DF2": -0.37, "RPBE": 0.22, "ωB97M-V on a cluster": -0.36}, {"member": "Si(100)-(2×1), with one H on each dimer atom; site 1; (*Si)₂(*SiH)Si", "note": "Its own record lists a doubt.", "r²SCAN+rVV10": -0.24, "CCSD(T) on a cluster": -0.26, "HSE06-D3(BJ)": -0.28, "rev-vdW-DF2": -0.25, "RPBE": 0.16, "ωB97M-V on a cluster": -0.26}, {"member": "Si(110), with one H on each top Si atom; site 1; (*Si)(*SiH)₂Si", "note": "Its own record lists a doubt.", "r²SCAN+rVV10": -0.19, "CCSD(T) on a cluster": -0.21, "HSE06-D3(BJ)": -0.24, "rev-vdW-DF2": -0.21, "RPBE": 0.11, "ωB97M-V on a cluster": -0.22}, {"member": "Si(111), with one H on each top Si atom; site 1; (*Si)₃Si", "note": "Its own record lists a doubt.", "r²SCAN+rVV10": -0.21, "CCSD(T) on a cluster": -0.22, "HSE06-D3(BJ)": -0.26, "rev-vdW-DF2": -0.23, "RPBE": 0.14, "ωB97M-V on a cluster": -0.23}, {"member": "Si₀.₅Ge₀.₅(100)-(2×1), with one H on each dimer atom; site 1; (*Ge)₂(*SiH)Ge", "note": "Its own record lists a doubt.", "r²SCAN+rVV10": -0.25, "CCSD(T) on a cluster": -0.27, "HSE06-D3(BJ)": -0.29, "rev-vdW-DF2": -0.25, "RPBE": 0.19, "ωB97M-V on a cluster": -0.28}], "agreement": {"margin": 0.03, "all methods but CCSD(T) on a cluster and RPBE and ωB97M-V on a cluster": {"on_each_member's_sign": {"agree": 9, "disagree": 0}, "on_each_pair's_order": {"agree": 14, "disagree": 0, "too_close_to_tell": 22}}, "all methods": {"on_each_member's_sign": {"agree": 0, "disagree": 9}, "on_each_pair's_order": {"agree": 0, "disagree": 17, "too_close_to_tell": 19}}, "HSE06-D3(BJ) against r²SCAN+rVV10": {"on_each_member's_sign": {"agree": 9, "disagree": 0}, "on_each_pair's_order": {"agree": 16, "disagree": 0, "too_close_to_tell": 20}, "mean_difference": -0.0389, "mean_absolute_difference_as_percent_of_the_mean_size": 18.0, "mean_absolute_difference_in_changes_between_members_as_percent_of_their_mean_size": 32.1}, "rev-vdW-DF2 against r²SCAN+rVV10": {"on_each_member's_sign": {"agree": 9, "disagree": 0}, "on_each_pair's_order": {"agree": 14, "disagree": 0, "too_close_to_tell": 22}, "mean_difference": -0.00778, "mean_absolute_difference_as_percent_of_the_mean_size": 5.1, "mean_absolute_difference_in_changes_between_members_as_percent_of_their_mean_size": 24.5}, "CCSD(T) on a cluster against r²SCAN+rVV10": {"on_each_member's_sign": {"agree": 9, "disagree": 0}, "on_each_pair's_order": {"agree": 17, "disagree": 0, "too_close_to_tell": 19}, "mean_difference": -0.01, "mean_absolute_difference_as_percent_of_the_mean_size": 8.8, "mean_absolute_difference_in_changes_between_members_as_percent_of_their_mean_size": 35.8}, "RPBE against r²SCAN+rVV10": {"on_each_member's_sign": {"agree": 0, "disagree": 9}, "on_each_pair's_order": {"agree": 0, "disagree": 14, "too_close_to_tell": 22}, "mean_difference": 0.387, "mean_absolute_difference_as_percent_of_the_mean_size": 160.4, "mean_absolute_difference_in_changes_between_members_as_percent_of_their_mean_size": 195.3}, "ωB97M-V on a cluster against r²SCAN+rVV10": {"on_each_member's_sign": {"agree": 9, "disagree": 0}, "on_each_pair's_order": {"agree": 17, "disagree": 0, "too_close_to_tell": 19}, "mean_difference": -0.0178, "mean_absolute_difference_as_percent_of_the_mean_size": 10.1, "mean_absolute_difference_in_changes_between_members_as_percent_of_their_mean_size": 34.0}}}, {"quantity": "the reaction energy, in eV", "methods_and_checks": ["Plane-wave PAW DFT on slabs in VASP 6.6.1, with no zero-point terms. A learned potential proposed the structures, r²SCAN+rVV10 converged them, and any other method is a single point on those. For five abstractions of H from silanes and germane by H or Br atoms in the gas, whose measured activation energies are 0.03 to 0.22 eV, r²SCAN+rVV10 and HSE06-D3(BJ) gave no barrier, and CCSD(T) on r²SCAN+rVV10's paths was 67% too low, so all missed our mark. These checks, and any counts of repeated searches, are from calculations in our DFT code, another code. The quickest 26 of 28 steps that were searched afresh in both codes had the same sort of outcome, though in one a search found only a part of the path. Their r²SCAN+rVV10 barriers and other energies differed by a mean 0.018 eV (under 2%), and by at most 0.05 eV but for two reaction energies (0.13 and 0.28 eV), whose searches probably found different products. The other 2 weren't compared. RPBE has no dispersion term, so can put a state that dispersion binds, as it does a large adsorbed molecule, far too high. The methods' agreement is therefore also counted without it. A value “on a cluster” is a hybrid's on the slab, corrected to the named method on a cluster that is cut from it, and so isn't independent of that hybrid's."], "members": [{"member": "4H-SiC(0001), with one H on each top Si atom; site 1; (*C)₃Si", "note": "Its own record lists a doubt.", "r²SCAN+rVV10": -1.2, "CCSD(T) on a cluster": -1.31, "HSE06-D3(BJ)": -1.17, "rev-vdW-DF2": -0.94, "RPBE": -0.63, "ωB97M-V on a cluster": -1.33}, {"member": "Ge(100)-(2×1), with one H on each dimer atom; site 1; (*Ge)₂(*GeH)Ge", "note": "Its own record lists a doubt.", "r²SCAN+rVV10": -0.14, "CCSD(T) on a cluster": -0.08, "HSE06-D3(BJ)": -0.03, "rev-vdW-DF2": 0.14, "RPBE": 0.21, "ωB97M-V on a cluster": -0.01}, {"member": "Ge(110), with one H on each top Ge atom; site 1; (*Ge)(*GeH)₂Ge", "note": "Its own record lists a doubt.", "r²SCAN+rVV10": -0.17, "CCSD(T) on a cluster": -0.11, "HSE06-D3(BJ)": -0.07, "rev-vdW-DF2": 0.12, "RPBE": 0.3, "ωB97M-V on a cluster": -0.05}, {"member": "Ge(111), with one H on each top Ge atom; site 1; (*Ge)₃Ge", "note": "Its own record lists a doubt.", "r²SCAN+rVV10": -0.19, "CCSD(T) on a cluster": -0.13, "HSE06-D3(BJ)": -0.08, "rev-vdW-DF2": 0.07, "RPBE": 0.19, "ωB97M-V on a cluster": -0.07}, {"member": "Si(100)-(2×1), with one F on each dimer atom; site 1; (*Si)₂(*SiF)Si", "note": "Its own record lists a doubt.", "r²SCAN+rVV10": -0.53, "CCSD(T) on a cluster": -0.46, "HSE06-D3(BJ)": -0.37, "rev-vdW-DF2": -0.29, "RPBE": -0.18, "ωB97M-V on a cluster": -0.46}, {"member": "Si(100)-(2×1), with one H on each dimer atom; site 1; (*Si)₂(*SiH)Si", "note": "Its own record lists a doubt.", "r²SCAN+rVV10": -0.62, "CCSD(T) on a cluster": -0.56, "HSE06-D3(BJ)": -0.48, "rev-vdW-DF2": -0.4, "RPBE": -0.29, "ωB97M-V on a cluster": -0.56}, {"member": "Si(110), with one H on each top Si atom; site 1; (*Si)(*SiH)₂Si", "note": "Its own record lists a doubt.", "r²SCAN+rVV10": -0.59, "CCSD(T) on a cluster": -0.55, "HSE06-D3(BJ)": -0.46, "rev-vdW-DF2": -0.38, "RPBE": -0.16, "ωB97M-V on a cluster": -0.55}, {"member": "Si(111), with one H on each top Si atom; site 1; (*Si)₃Si", "note": "Its own record lists a doubt.", "r²SCAN+rVV10": -0.64, "CCSD(T) on a cluster": -0.59, "HSE06-D3(BJ)": -0.5, "rev-vdW-DF2": -0.44, "RPBE": -0.28, "ωB97M-V on a cluster": -0.59}, {"member": "Si₀.₅Ge₀.₅(100)-(2×1), with one H on each dimer atom; site 1; (*Ge)₂(*SiH)Ge", "note": "Its own record lists a doubt.", "r²SCAN+rVV10": -0.15, "CCSD(T) on a cluster": -0.08, "HSE06-D3(BJ)": -0.03, "rev-vdW-DF2": 0.1, "RPBE": 0.18, "ωB97M-V on a cluster": -0.01}], "agreement": {"margin": 0.03, "all methods but CCSD(T) on a cluster and RPBE and ωB97M-V on a cluster": {"on_each_member's_sign": {"agree": 5, "disagree": 4}, "on_each_pair's_order": {"agree": 29, "disagree": 0, "too_close_to_tell": 7}}, "all methods": {"on_each_member's_sign": {"agree": 5, "disagree": 4}, "on_each_pair's_order": {"agree": 27, "disagree": 2, "too_close_to_tell": 7}}, "HSE06-D3(BJ) against r²SCAN+rVV10": {"on_each_member's_sign": {"agree": 7, "disagree": 0, "too_close_to_tell": 2}, "on_each_pair's_order": {"agree": 30, "disagree": 0, "too_close_to_tell": 6}, "mean_difference": 0.116, "mean_absolute_difference_as_percent_of_the_mean_size": 24.6, "mean_absolute_difference_in_changes_between_members_as_percent_of_their_mean_size": 10.3}, "rev-vdW-DF2 against r²SCAN+rVV10": {"on_each_member's_sign": {"agree": 5, "disagree": 4}, "on_each_pair's_order": {"agree": 29, "disagree": 0, "too_close_to_tell": 7}, "mean_difference": 0.246, "mean_absolute_difference_as_percent_of_the_mean_size": 52.2, "mean_absolute_difference_in_changes_between_members_as_percent_of_their_mean_size": 9.6}, "CCSD(T) on a cluster against r²SCAN+rVV10": {"on_each_member's_sign": {"agree": 9, "disagree": 0}, "on_each_pair's_order": {"agree": 30, "disagree": 0, "too_close_to_tell": 6}, "mean_difference": 0.04, "mean_absolute_difference_as_percent_of_the_mean_size": 13.7, "mean_absolute_difference_in_changes_between_members_as_percent_of_their_mean_size": 11.8}, "RPBE against r²SCAN+rVV10": {"on_each_member's_sign": {"agree": 5, "disagree": 4}, "on_each_pair's_order": {"agree": 27, "disagree": 0, "too_close_to_tell": 9}, "mean_difference": 0.397, "mean_absolute_difference_as_percent_of_the_mean_size": 84.4, "mean_absolute_difference_in_changes_between_members_as_percent_of_their_mean_size": 22.4}, "ωB97M-V on a cluster against r²SCAN+rVV10": {"on_each_member's_sign": {"agree": 7, "disagree": 0, "too_close_to_tell": 2}, "on_each_pair's_order": {"agree": 30, "disagree": 0, "too_close_to_tell": 6}, "mean_difference": 0.0667, "mean_absolute_difference_as_percent_of_the_mean_size": 20.3, "mean_absolute_difference_in_changes_between_members_as_percent_of_their_mean_size": 22.1}}}]}